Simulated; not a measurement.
{"formula": "GeS2", "space_group": "P2_1/c", "property": "phonon spectrum", "method": {"name": "harmonic phonons by finite displacements in r²SCAN+rVV10", "program": "The DFT code for the forces and phonopy 4.13 for the interpolation, with our own scripts for the force constants and sums", "known_error": "In our tests of r²SCAN on insulators without moments, the highest optical frequency at Γ, without any longitudinal shift, was typically 1.3% from the measured one (91 crystals) and the entropy at 298 K 1.2% (62), with nine in ten within about 6 and 4%, but one soft polar mode was 30% too low."}, "notes": ["The force constants are from frozen waves at 8 distinct wavevectors, on a superlattice that is at least 13 Å across.", "The LO–TO splitting is from Born charges and ε∞ found by perturbation theory with r²SCAN.", "The sums over the modes are given whether or not the crystal survives to each temperature, and leave out anharmonicity and thermal expansion.", "An instability between the calculated wavevectors could be missed, as could a weak one to a uniform strain.", "The Debye temperature is that of a Debye spectrum with the same mean frequency, and can lie far from the usual one, which rests on the sound waves.", "The dispersion's lines are in the reciprocal axes of the conventional cell, and run from Γ up to the wave that doubles the primitive cell. A point with * is interpolated, which is least sure for the lowest branches, and can make a real mode imaginary. At ζ = 0 the longitudinal modes have their shift for that direction. Only the lowest and the highest modes are listed, and … stands for the rest.", "Wavevectors q are in the reciprocal axes of the conventional cell.", "The remaining notes are on the crystal's structure and ground state.", "A real form can lie above another if it is made at high pressure or temperature. DFT can also misrank two forms, as r²SCAN puts rutile above anatase, and hcp Co above bcc.", "The gap in r²SCAN+rVV10 is typically 20 to 30% too narrow, by our tests."], "caution": "The crystal's structure or ground state is in some doubt; see the notes after the results.", "structure": {"cell": {"a": 6.719, "b": 16.122, "c": 11.445, "beta": 90.79}, "sites": [["Ge", "4e", 0.1576, 0.1527, 0.279], ["Ge", "4e", 0.1734, 0.6925, 0.7761], ["Ge", "4e", 0.329, 0.1516, 0.7208], ["Ge", "4e", 0.3399, 0.5026, 0.7045], ["S", "4e", 0.0731, 0.1691, 0.5998], ["S", "4e", 0.1686, 0.6772, 0.2133], ["S", "4e", 0.1763, 0.6091, 0.622], ["S", "4e", 0.2213, 0.0364, 0.3779], ["S", "4e", 0.2727, 0.1129, 0.1053], ["S", "4e", 0.3293, 0.2442, 0.8633], ["S", "4e", 0.3332, 0.0257, 0.8006], ["S", "4e", 0.4202, 0.6677, 0.9019]], "relaxed_in": "r²SCAN+rVV10", "starting_structure": "a measured one from the Crystallography Open Database"}, "values": {"has_imaginary_modes": false, "highest_frequency_cm-1": 455, "optical_frequencies_at_gamma_cm-1": [23, 26, 27, 39, 40, 41, 44, 48, 48, 50, 52, 52, 54, 62, 63, 68, 72, 83, 84, 84, 86, 90, 90, 92, 94, 95, 95, 100, 102, 103, 103, 104, 104, 106, 108, 108, 113, 115, 117, 118, 121, 121, 122, 123, 124, 125, 126, 127, 129, 138, 139, 141, 143, 149, 149, 151, 151, 156, 157, 165, 166, 170, 171, 178, 178, 179, 179, 181, 184, 184, 188, 210, 212, 220, 221, 241, 243, 330, 331, 332, 335, 339, 340, 341, 341, 355, 355, 356, 356, 356, 356, 358, 358, 361, 363, 363, 363, 365, 365, 367, 367, 371, 371, 371, 372, 374, 375, 377, 378, 379, 379, 382, 387, 387, 388, 388, 391, 404, 404, 404, 404, 406, 406, 408, 414, 423, 424, 425, 426, 427, 428, 428, 432, 432, 432, 435, 435, 441, 444, 444, 455], "frequencies_at_zone_boundary_cm-1": {"q = (0, 1/2, 0)": [14, 14, 25, 25, 35, 35, 38, 38, 44, 44, 47, 47, 50, 50, 55, 55, 68, 68, 70, 70, 73, 73, 74, 74, 90, 90, 93, 93, 97, 97, 101, 101, 104, 104, 108, 108, 109, 109, 112, 112, 116, 116, 117, 117, 119, 119, 122, 122, 125, 125, 127, 127, 143, 143, 145, 145, 149, 149, 149, 149, 162, 162, 163, 163, 174, 174, 175, 175, 181, 181, 187, 187, 192, 192, 194, 194, 234, 234, 236, 236, 332, 332, 336, 336, 340, 340, 340, 340, 356, 356, 356, 356, 358, 358, 359, 359, 365, 365, 365, 365, 366, 366, 370, 370, 371, 371, 372, 372, 375, 375, 378, 378, 379, 379, 387, 387, 387, 387, 392, 392, 404, 404, 405, 405, 407, 407, 413, 413, 424, 424, 425, 425, 427, 427, 431, 431, 433, 433, 434, 434, 442, 442, 452, 452], "q = (0, 0, 1/2)": [16, 16, 19, 19, 32, 32, 37, 37, 39, 39, 47, 47, 49, 49, 53, 53, 62, 62, 70, 70, 84, 84, 86, 86, 90, 90, 93, 93, 95, 95, 102, 102, 103, 103, 104, 104, 107, 107, 111, 111, 116, 116, 119, 119, 122, 122, 123, 123, 126, 126, 128, 128, 138, 138, 142, 142, 149, 149, 151, 151, 157, 157, 166, 166, 170, 170, 178, 178, 179, 179, 183, 183, 186, 186, 211, 211, 221, 221, 242, 242, 331, 331, 334, 334, 339, 339, 341, 341, 355, 355, 356, 356, 356, 356, 358, 358, 362, 362, 363, 363, 365, 365, 367, 367, 371, 371, 372, 372, 374, 374, 378, 378, 378, 378, 386, 386, 387, 387, 388, 388, 404, 404, 405, 405, 406, 406, 409, 409, 423, 423, 425, 425, 427, 427, 431, 431, 432, 432, 437, 437, 443, 443, 455, 455], "q = (0, 1/2, 1/2)": [29, 29, 31, 31, 31, 31, 34, 34, 41, 41, 45, 45, 52, 52, 52, 52, 69, 69, 69, 69, 73, 73, 74, 74, 92, 92, 92, 92, 97, 97, 100, 100, 106, 106, 107, 107, 111, 111, 111, 111, 115, 115, 118, 118, 119, 119, 120, 120, 126, 126, 126, 126, 143, 143, 144, 144, 150, 150, 150, 150, 161, 161, 162, 162, 174, 174, 175, 175, 184, 184, 184, 184, 192, 192, 193, 193, 234, 234, 236, 236, 333, 333, 334, 334, 340, 340, 340, 340, 356, 356, 356, 356, 358, 358, 359, 359, 365, 365, 365, 365, 368, 368, 368, 368, 371, 371, 372, 372, 376, 376, 377, 377, 379, 379, 380, 380, 387, 387, 387, 387, 404, 404, 404, 404, 407, 407, 408, 408, 424, 424, 424, 424, 428, 428, 430, 430, 433, 433, 434, 434, 448, 448, 451, 451], "q = (1/2, 1/2, 0)": [29, 29, 33, 33, 36, 36, 39, 39, 46, 46, 50, 50, 61, 61, 66, 66, 68, 68, 73, 73, 92, 92, 93, 93, 94, 94, 95, 95, 97, 97, 101, 101, 104, 104, 106, 106, 110, 110, 114, 114, 114, 114, 115, 115, 119, 119, 122, 122, 141, 141, 142, 142, 145, 145, 145, 145, 157, 157, 158, 158, 164, 164, 167, 167, 171, 171, 175, 175, 178, 178, 179, 179, 194, 194, 197, 197, 231, 231, 232, 232, 331, 331, 331, 331, 339, 339, 340, 340, 351, 351, 353, 353, 353, 353, 353, 353, 358, 358, 358, 358, 364, 364, 367, 367, 372, 372, 373, 373, 380, 380, 382, 382, 397, 397, 402, 402, 403, 403, 404, 404, 407, 407, 408, 408, 409, 409, 410, 410, 414, 414, 417, 417, 418, 418, 422, 422, 432, 432, 433, 433, 437, 437, 440, 440], "q = (1/2, 1/2, 1/2)": [31, 31, 32, 32, 40, 40, 40, 40, 44, 44, 46, 46, 61, 61, 65, 65, 70, 70, 71, 71, 93, 93, 93, 93, 94, 94, 94, 94, 99, 99, 101, 101, 103, 103, 105, 105, 111, 111, 113, 113, 114, 114, 115, 115, 120, 120, 121, 121, 141, 141, 142, 142, 145, 145, 146, 146, 157, 157, 157, 157, 164, 164, 166, 166, 173, 173, 174, 174, 178, 178, 179, 179, 194, 194, 196, 196, 231, 231, 232, 232, 331, 331, 332, 332, 339, 339, 340, 340, 352, 352, 352, 352, 353, 353, 353, 353, 358, 358, 358, 358, 365, 365, 365, 365, 372, 372, 372, 372, 381, 381, 381, 381, 399, 399, 400, 400, 403, 403, 404, 404, 407, 407, 408, 408, 411, 411, 411, 411, 413, 413, 414, 414, 419, 419, 420, 420, 432, 432, 432, 432, 438, 438, 440, 440], "q = (1/2, 0, 0)": [34, 34, 35, 35, 38, 39, 40, 42, 44, 47, 51, 53, 56, 60, 62, 62, 66, 66, 67, 71, 89, 90, 90, 91, 92, 93, 94, 95, 100, 101, 102, 102, 104, 104, 107, 108, 110, 110, 112, 112, 115, 115, 115, 117, 126, 126, 126, 127, 136, 137, 138, 139, 145, 145, 145, 146, 155, 155, 159, 159, 163, 166, 166, 168, 171, 172, 173, 174, 179, 179, 179, 179, 194, 195, 195, 195, 231, 232, 232, 233, 331, 331, 331, 331, 339, 339, 340, 340, 350, 352, 352, 353, 353, 353, 353, 354, 356, 356, 360, 362, 363, 365, 365, 367, 372, 372, 373, 374, 379, 380, 381, 382, 396, 399, 401, 401, 402, 404, 405, 406, 406, 407, 408, 408, 409, 409, 411, 412, 414, 414, 414, 417, 418, 418, 420, 423, 432, 432, 432, 433, 437, 438, 439, 440], "q = (1/2, 0, 1/2)": [34, 34, 36, 36, 40, 40, 43, 43, 45, 45, 48, 48, 58, 58, 62, 62, 65, 65, 69, 69, 89, 89, 91, 91, 94, 94, 95, 95, 100, 100, 102, 102, 104, 104, 108, 108, 108, 108, 112, 112, 114, 114, 117, 117, 126, 126, 127, 127, 137, 137, 138, 138, 145, 145, 146, 146, 155, 155, 159, 159, 165, 165, 166, 166, 172, 172, 174, 174, 179, 179, 179, 179, 194, 194, 196, 196, 232, 232, 232, 232, 331, 331, 332, 332, 339, 339, 340, 340, 351, 351, 353, 353, 353, 353, 354, 354, 356, 356, 361, 361, 363, 363, 366, 366, 372, 372, 373, 373, 380, 380, 381, 381, 398, 398, 400, 400, 402, 402, 405, 405, 406, 406, 409, 409, 410, 410, 411, 411, 413, 413, 415, 415, 418, 418, 420, 420, 432, 432, 432, 432, 438, 438, 440, 440]}, "dispersion_cm-1": {"(ζ, 0, 0)": {"ζ = 0": [0, 0, 0, 23, 26, 27, 39, 39, 41, 44, 48, 48, 50, 52, 52, 54, 62, "…", 435, 441, 444, 445, 455], "ζ = 1/4*": [14, 28, 29, 33, 33, 38, 40, 41, 42, 45, 47, 51, 56, 58, 58, "…", 433, 437, 438, 440, 447], "ζ = 1/2": [34, 34, 35, 35, 38, 39, 40, 42, 44, 47, 51, 53, 56, 60, 62, 62, "…", 433, 437, 438, 439, 440]}, "(0, ζ, 0)": {"ζ = 0": [0, 0, 0, 23, 26, 27, 39, 39, 41, 44, 48, 48, 50, 52, 52, 54, 62, "…", 436, 441, 444, 445, 455], "ζ = 1/4*": [7, 13, 20, 22, 29, 32, 36, 41, 42, 44, 46, 47, 51, 52, 53, "…", 437, 440, 443, 448, 454], "ζ = 1/2": [14, 14, 25, 25, 35, 35, 38, 38, 44, 44, 47, 47, 50, 50, 55, 55, 68, 68, 70, 70, 73, 73, 74, 74, 90, 90, 93, 93, 97, 97, "…", 431, 431, 433, 433, 434, 434, 442, 442, 452, 452]}, "(0, 0, ζ)": {"ζ = 0": [0, 0, 0, 23, 26, 27, 39, 39, 41, 44, 48, 48, 50, 52, 52, 54, 62, "…", 435, 441, 445, 455, 455], "ζ = 1/4*": [9, 9, 17, 24, 24, 29, 38, 38, 42, 44, 45, 47, 50, 50, 52, 54, 62, "…", 436, 441, 444, 454, 455], "ζ = 1/2": [16, 16, 19, 19, 32, 32, 37, 37, 39, 39, 47, 47, 49, 49, 53, 53, 62, 62, 70, 70, 84, 84, 86, 86, 90, 90, 93, 93, 95, 95, "…", 431, 431, 432, 432, 437, 437, 443, 443, 455, 455]}}, "density_of_states": {"bin_width_cm-1": 25, "percent_of_modes": [1, 7, 6, 7, 12, 7, 7, 6, 1, 3, 0, 0, 0, 6, 14, 7, 10, 7, 0]}, "mean_frequency_cm-1": 237, "mean_frequency_by_element_cm-1": {"Ge": 210, "S": 250}, "debye_temperature_of_the_mean_frequency_K": 454, "widest_gap_cm-1": 87, "branch_groups": [{"branches": 76, "range_cm-1": [0, 212], "kinetic_energy_percent": {"S": 61, "Ge": 39}}, {"branches": 4, "range_cm-1": [220, 243], "kinetic_energy_percent": {"Ge": 66, "S": 34}}, {"branches": 8, "range_cm-1": [330, 341], "kinetic_energy_percent": {"S": 81, "Ge": 19}}, {"branches": 56, "range_cm-1": [350, 455], "kinetic_energy_percent": {"S": 75, "Ge": 25}}], "zero_point_energy_meV_per_atom": 44.0, "vibrational_free_energy_meV_per_atom": {"50 K": 43, "100 K": 39, "200 K": 23, "298 K": -3, "600 K": -124, "1000 K": -341}, "vibrational_entropy_J_per_K_mol_atoms": {"50 K": 4.2, "100 K": 10.6, "200 K": 21.4, "298 K": 29.6, "600 K": 45.7, "1000 K": 58.2}, "isochoric_heat_capacity_J_per_K_mol_atoms": {"50 K": 6.5, "100 K": 12.1, "200 K": 19.0, "298 K": 21.8, "600 K": 24.1, "1000 K": 24.6}, "isochoric_specific_heat_at_298_K_J_per_g_K": 0.478, "mean_on_site_force_constant_N_per_m": {"Ge": 272, "S": 156}, "rms_displacement_along_one_axis_at_298_K_Å": {"Ge": 0.133, "S": 0.158}, "rms_displacement_along_one_axis_at_0_K_Å": {"Ge": 0.046, "S": 0.061}, "rms_displacement_by_axis_at_298_K_Å": {"Ge": {"a": 0.12, "b": 0.113, "c": 0.162}, "S": {"a": 0.153, "b": 0.144, "c": 0.176}}}, "measured": ["Measured on GeS2 (amorphous): Debye temperature 170 K (low-temperature limit).", "Measured on GeS2 (phase not stated): heat capacity 15.702 cal/(mol K) (298 K).", "Measured on GeS2 (phase not stated): standard entropy 87 J/(mol K) (298 K).", "Measured on GeS2 (phase not stated): standard entropy 87.446 J/(mol K) (298.15 K)."], "ground_state": {"method": "r²SCAN+rVV10", "program": "dft", "energy_above_hull_meV_per_atom": 8, "magnetic_order": "none"}, "notes_on_the_results": {"notes": ["The optical frequencies at Γ are without the shift of the longitudinal modes, which takes none above the highest.", "The zone's boundary is listed only where a wave doubles the cell. The softest mode there has 51% of its kinetic energy on Ge and 49% on S, and moves the atoms mostly along c. S moves furthest.", "The remaining notes are on the crystal's structure and ground state.", "The crystal lies 8 meV per atom above another structure of this formula, a measured one (COD 1528803) in space group I-42d, whose strongest bonds, judged by their lengths, form a three-dimensional network."]}, "run_times": {"this_property": ["r²SCAN+rVV10 single point, 328 runs: from 21 s (48 atoms, 16 k-points) to 77 s (96 atoms, 8 k-points) on 16 vCPUs (AMD EPYC), summing to 4.2 h.", "r²SCAN DFPT permittivity and Born charges with their ground state (48 atoms, 16 k-points, further k-points of its own for the field's response): 3.8 min on 16 vCPUs (AMD EPYC).", "phonopy, phonon spectrum and thermal properties from given force constants (48 atoms): 12 s on 4 vCPUs (AMD EPYC).", "phonopy, phonon density of states from given force constants (48 atoms): 3 s on 4 vCPUs (AMD EPYC).", "phonopy, phonon dispersion from given force constants (48 atoms): 3 s on 4 vCPUs (AMD EPYC).", "Together these used 68 vCPU-hours."]}}